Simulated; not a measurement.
{"formula": "CsRb2YF6", "space_group": "C2/m", "property": "relaxed structure and formation energy", "method": {"name": "r²SCAN", "program": "dft", "known_error": "On oxides and halides in our tests, it missed measured formation enthalpies by 0.07 eV per atom and volumes by 1% on average. Its competing phases and elements may have used any of our builds. Put on one zero, their energies agreed within 0.13 meV per atom in nine of ten, but about one magnetic run in fifty ended in another state."}, "notes": ["A learned potential took the relaxation's first steps, and DFT finished it. No distortion of lower symmetry was looked for, except any that an order of spins or orbitals brings, so the crystal may be unstable against one.", "The hull is built from a list of measured and predicted phases of these elements, in the same method. Most of those were relaxed by a learned potential and then loosely by DFT, which in a few left the potential's cell as it was.", "In our tests the cohesive energies of 22 transition metals missed by 0.4 eV per atom on average, and a compound carries its elements' errors in proportion.", "A label such as F1 counts that element's sites, in the structure's order.", "The formation energy is relative to bcc Cs, bcc Rb, hcp Y (ferromagnetic in r²SCAN, unlike the real metal; the moments lower that metal by about 40 meV per Y atom) and F₂ molecules.", "The gap of a halide in r²SCAN is typically 25 to 35% too narrow, by our tests."], "values": {"formation_energy_eV_per_atom": -3.542, "energy_above_hull_meV_per_atom": 32, "cohesive_energy_eV_per_atom": 4.7, "band_gap_eV": 6.75, "gap_is_direct": false, "least_direct_gap_eV": 6.88, "density_g_per_cm3": 3.76, "volume_Å3_per_atom": 22.41, "magnetic_order": "none", "dimensions_of_bonding": 3, "is_polar": false, "nearest_neighbours_Å": {"Y–F": 2.17, "Rb–F": 2.78, "Cs–F": 2.89}, "neighbours": {"Cs": "6 F (4 at 2.89 and 2 at 3.01 Å) [CsF₆ octahedron, angles 80 to 100°]", "Rb": "7 F (5 at 2.78 to 2.87 and 2 at 3.56 Å) [2 more F at 3.89 Å]", "Y": "6 F (4 at 2.17 and 2 at 2.18 Å) [YF₆ octahedron]", "F1": "1 Y at 2.18 Å, 3 Rb (1 at 2.78 and 2 at 3.56 Å) and 1 Cs at 3.01 Å", "F2": "1 Y at 2.17 Å, 2 Rb at 2.79 and 2.87 Å and 1 Cs at 2.89 Å"}, "shortest_distances_of_other_pairs_Å": {"Rb–Y": 3.97}, "lowest_mixture_of_other_formulas": [{"formula": "Cs2RbYF6", "space_group": "P-1", "share_of_atoms": 0.5, "formation_energy_eV_per_atom": -3.578, "structure_is_from": "Alexandria"}, {"formula": "Rb2YF5", "space_group": "Pnma", "share_of_atoms": 0.4, "formation_energy_eV_per_atom": -3.746, "structure_is_by_analogy": true}, {"formula": "RbF", "space_group": "Fm-3m", "share_of_atoms": 0.1, "formation_energy_eV_per_atom": -2.87, "structure_is_from": "the Materials Project"}], "energy_above_that_mixture_meV_per_atom": 32}, "structure": {"cell": {"a": 11.502, "b": 6.742, "c": 6.876, "beta": 122.83}, "sites": [["Cs", "2a", 0, 0, 0], ["Rb", "4i", 0.2444, 0, 0.7196], ["Y", "2d", 0, 0.5, 0.5], ["F", "4i", 0.3018, 0, 0.1681], ["F", "8j", 0.0791, 0.275, 0.3743]], "relaxed_in": "r²SCAN", "before_relaxation": {"source": "a calculated one from the Alexandria database", "space_group": "P-1", "cell": {"a": 6.769, "b": 6.851, "c": 6.913, "alpha": 61.94, "beta": 61.86, "gamma": 60.82}, "sites": [["Cs", "1a", 0, 0, 0], ["Rb", "2i", 0.2381, 0.2514, 0.2838], ["Y", "1h", 0.5, 0.5, 0.5], ["F", "2i", 0.2038, 0.643, 0.3651], ["F", "2i", 0.2899, 0.3125, 0.8336], ["F", "2i", 0.3514, 0.8046, 0.6204]]}}, "notes_on_the_results": {"notes": ["The crystal's relaxation began in space group P-1 with 10 atoms in the primitive cell, and ended within 0.03 Å of the higher symmetry of space group C2/m.", "Another structure of this formula, one from the Materials Project in space group Fm-3m, lies 82 meV per atom above the crystal.", "No moments survive from a start with parallel spins.", "The band gap is indirect, from the zone-boundary point k = (0, 0, 0.5) to Γ. The least direct gap lies at Γ. Here k is in the reciprocal axes of the conventional cell."]}, "run_times": {"relaxation_and_ground_state": ["The learned potential PET-MAD, first guess at the structure, which DFT may not use (10 atoms): 13 s on 4 vCPUs (AMD EPYC).", "r²SCAN single point (10 atoms, 48 k-points, spin-polarised): 17 s on 4 vCPUs (Intel Xeon).", "r²SCAN relaxation, 2 runs (10 atoms): 14 s (210 k-points, 2 steps) and 26 s (48 k-points, 10 steps) on 16 vCPUs (Intel Xeon).", "r²SCAN single point with band energies (10 atoms, 48 k-points, bands at 155 k-points): 9 s on 16 vCPUs (Intel Xeon).", "r²SCAN single point with band energies (10 atoms, 48 k-points, bands at 29 k-points): 15 s on 4 vCPUs (Intel Xeon).", "Together these used 16 vCPU-minutes."]}}